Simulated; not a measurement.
{"material": "amorphous SiO₂/largely crystalline HfO₂ with an oxide layer of 50% Ra and 50% Yb", "family": "dipole layers between amorphous silica and largely crystalline hafnia", "design": {"dopant": "Yb", "codopant": "Ra", "share": 50}, "added_cations_1e14_per_cm2": {"Ra": 3.63, "Yb": 3.63}, "method": "Learned potentials made this structure. NEP89 quenched the two films, and PET-MAD relaxed them, and then, with every mass set to 25 u, melted the middle of the stack at 5000 K, held it at 3200 K for 4.5 ps, cooled it to 1400 K in 9 ps and then to 100 K, and relaxed it. r²SCAN in VASP at 420 eV (PAW, Γ point, dipole correction) then relaxed it for up to 12 steps, towards 0.12 eV/Å. Atoms tagged 0 stayed where the potentials put them, and those tagged 2 moved as one body. A threshold shift is the vacuum step of a blank, which is the same stack with a layer of HfO₂, less this stack's. The learned potential is poor for open 4f shells, so it melted Lu in place of Yb, and only the DFT relaxation tells the two apart. There Yb is trivalent, with its 4f electrons held in the core, so their levels are left out of the gap. Our DFT code has no PAW file of Eu, Gd or Yb with 4f in the core, so VASP calculated these cells. The undoped ones are our DFT code's.", "check_against_measurements": "This method missed its check: for six elements, differences between mean shifts were 0.32 V off, where 0.25 was allowed and predicting no change gives 0.44. That supports a large change's direction, and not its size. The other quantities are unchecked. No measured shift was compared for Ra. No measured shift was compared for Yb.", "limits": "There is no silicon channel, gate metal or fixed charge, and the layer was put at the interface by hand. The potentials have no explicit long-range electrostatics. PET-MAD's energies favour large dipoles more than r²SCAN's do, so it probably exaggerates differences between layers. The slab's free faces can set its gap. The melt's height is fixed by an assumed volume for each oxide, which the added thickness mostly repeats.", "note": "This is one small glass. Its step scatters from glass to glass by 0.6 to 1.2 V, depending on the layer, so only the mean of many is a prediction. A state's shares are of its weight inside VASP's PAW spheres, and another division would give other shares.", "zero_of_the_shifts": "The blank only adds HfO₂ to HfO₂, which should shift nothing, yet its vacuum step lies 0.26 ± 0.05 V from that of the stack with no layer, for an unknown cause. So the zero of these shifts is unsure by about that much, and those from the blank were mostly more negative than the measured ones.", "threshold_shift_of_all_cells_V": {"mean": -0.791, "standard_error": 0.085, "cells": 128, "mean_from_the_stack_with_no_layer": -0.526}, "r2SCAN": {"vacuum_step_hafnia_less_silica_eV": -0.475, "slab_gap_eV": 3.439, "highest_filled_state_shares": {"O": 0.89, "Si": 0.0, "Hf": 0.1, "Yb": 0.0, "Ra": 0.01}, "lowest_empty_state_shares": {"O": 0.42, "Si": 0.09, "Hf": 0.2, "Yb": 0.13, "Ra": 0.16}, "threshold_shift_V": -1.528, "largest_force_left_eV_per_angstrom": 1.099, "dopants": {"Ra": {"effective_coordination_number": 5.47, "oxygen_bond_angstrom": 2.757, "share_of_its_oxygens_on_Si": 0.38, "share_of_its_oxygens_on_Hf": 0.67}, "Yb": {"effective_coordination_number": 5.94, "oxygen_bond_angstrom": 2.236, "share_of_its_oxygens_on_Si": 0.53, "share_of_its_oxygens_on_Hf": 0.47}}, "Si_O_Si_bridges": 44, "oxygens_on_one_Si": 9, "O_O_bonds": 0}, "structure_from_the_learned_potentials": {"cell_angstrom": [10.5, 10.5, 30.0], "elements": "O O Si O Si Si Si O O O O Si O O O O O O O Si O Si O Si O Si Si O O Si O Si O O O O O Si O O Si O Si Si O O Si O O O O Si Si O O O Si O Si O O O O O O O O Si O Si Si O Hf O O Hf O Hf O O Hf O Hf O O O O O Hf Hf O O Hf O O O O Hf O O Hf O O O O O O O Hf Hf O O O O Hf O Hf O Hf Hf O O Hf Hf Hf O O Hf O O Hf O Hf O O O O Hf O Hf O O O O Yb O O O Yb O O O Yb Yb O O O Ra O Ra Ra Ra", "tags": "011100011011011010010101011011011011110001000101111110110001100010011101221111111222212112211211212112111122122121222221122211212222211122112121111111111111111111", "positions_angstrom": [[1.367, 3.552, 9.097], [3.181, 5.458, 10.577], [8.246, 4.707, 10.15], [6.887, 3.87, 10.708], [2.68, 0.043, 7.302], [1.785, 3.06, 7.6], [7.221, 2.867, 5.986], [3.722, 9.383, 13.192], [8.018, 0.928, 11.126], [1.906, 1.447, 7.534], [5.914, 1.572, 10.03], [5.327, 9.672, 13.038], [5.672, 4.278, 8.689], [10.27, 6.202, 13.568], [5.912, 9.877, 11.505], [3.459, 10.0, 8.648], [5.432, 2.671, 15.67], [0.466, 3.497, 6.675], [2.461, 7.602, 8.627], [8.966, 1.626, 14.948], [6.526, 1.433, 5.584], [9.383, 6.631, 12.316], [8.234, 2.994, 7.338], [6.775, 0.231, 10.371], [9.153, 5.465, 6.608], [6.624, 6.934, 13.068], [9.318, 0.58, 12.01], [6.089, 9.77, 6.818], [9.661, 9.559, 11.697], [4.986, 1.96, 14.284], [8.081, 5.749, 8.926], [0.303, 8.735, 10.95], [3.918, 3.116, 10.284], [5.876, 3.805, 6.198], [1.595, 8.829, 11.916], [10.257, 7.201, 11.049], [9.478, 3.659, 10.033], [2.514, 3.981, 10.282], [10.291, 7.312, 7.921], [7.688, 7.738, 7.396], [4.943, 3.433, 7.509], [9.861, 1.518, 19.199], [8.811, 6.591, 7.729], [9.366, 3.856, 6.455], [3.839, 0.305, 6.154], [3.893, 8.019, 10.719], [5.399, 0.698, 6.55], [5.536, 6.344, 11.925], [1.398, 3.703, 11.461], [6.973, 5.676, 14.048], [5.931, 8.277, 13.711], [3.968, 6.583, 11.467], [10.332, 3.083, 11.323], [5.242, 8.067, 8.608], [8.478, 5.441, 11.586], [4.786, 8.301, 19.104], [3.756, 8.474, 9.18], [8.5, 3.417, 5.066], [6.584, 8.789, 7.986], [3.402, 1.646, 14.385], [1.793, 8.118, 14.599], [1.533, 9.385, 7.005], [3.312, 3.668, 7.299], [7.314, 9.8, 9.034], [5.68, 0.397, 14.036], [0.505, 9.265, 9.398], [5.182, 1.82, 7.741], [2.492, 8.297, 13.157], [0.041, 1.462, 11.363], [5.563, 3.154, 9.992], [1.046, 8.33, 8.184], [3.093, 6.794, 12.823], [8.404, 9.686, 23.4], [4.906, 0.621, 24.927], [1.541, 1.241, 17.696], [1.247, 0.328, 19.435], [9.839, 6.502, 19.679], [0.637, 6.635, 15.665], [8.49, 9.109, 21.29], [1.394, 9.466, 21.256], [10.106, 2.892, 20.834], [10.151, 5.554, 23.118], [1.4, 4.435, 23.404], [3.154, 0.298, 23.115], [3.152, 5.545, 23.109], [6.882, 1.29, 19.251], [10.154, 0.303, 23.107], [7.446, 5.991, 17.391], [1.224, 5.561, 19.233], [6.654, 7.021, 24.5], [1.402, 0.62, 24.928], [1.589, 6.485, 17.448], [5.138, 10.446, 19.23], [1.399, 3.062, 24.878], [8.466, 3.585, 17.348], [7.126, 6.405, 19.995], [4.899, 3.063, 24.882], [8.283, 5.092, 19.043], [3.152, 3.019, 22.922], [7.004, 9.332, 19.241], [6.526, 2.773, 20.758], [8.401, 5.874, 24.934], [8.266, 0.862, 16.219], [1.277, 4.292, 21.27], [1.753, 7.109, 20.382], [1.495, 1.798, 20.736], [10.152, 8.277, 22.921], [6.653, 8.275, 22.917], [6.371, 7.978, 20.789], [10.154, 7.024, 24.506], [4.903, 5.872, 24.923], [4.98, 9.643, 21.288], [10.154, 3.027, 22.92], [8.398, 4.114, 21.052], [3.154, 7.018, 24.497], [3.153, 8.271, 22.913], [10.154, 1.77, 24.502], [6.655, 0.302, 23.11], [6.654, 1.768, 24.505], [3.15, 3.123, 20.786], [8.39, 1.568, 21.293], [8.404, 0.62, 24.928], [1.403, 9.685, 23.399], [3.153, 1.768, 24.506], [10.344, 8.106, 20.789], [4.921, 4.059, 21.3], [8.402, 8.315, 24.873], [3.338, 8.362, 20.741], [4.902, 8.313, 24.871], [8.405, 3.062, 24.875], [4.902, 4.43, 23.403], [6.654, 5.55, 23.112], [8.403, 4.437, 23.405], [2.812, 4.277, 19.156], [4.597, 1.768, 20.218], [4.683, 6.957, 21.16], [1.405, 8.314, 24.872], [4.904, 9.684, 23.399], [5.326, 0.302, 17.304], [8.458, 0.144, 19.908], [1.405, 5.873, 24.929], [10.153, 9.466, 19.283], [6.648, 3.023, 22.924], [0.156, 4.692, 15.951], [10.426, 2.677, 17.382], [9.554, 3.387, 12.669], [8.08, 3.006, 14.782], [9.392, 7.205, 16.009], [7.35, 3.783, 12.967], [5.488, 2.823, 13.004], [8.943, 0.721, 13.572], [6.584, 3.825, 19.063], [6.767, 2.184, 17.214], [8.454, 5.076, 15.789], [8.07, 7.571, 12.654], [0.005, 1.928, 15.322], [10.308, 4.078, 19.081], [3.015, 10.261, 16.197], [3.051, 9.998, 19.25], [7.374, 8.774, 16.54], [1.753, 3.521, 14.109], [4.881, 5.76, 18.443]]}, "structure_after_r2SCAN": {"cell_angstrom": [10.5, 10.5, 30.0], "elements": "O O Si O Si Si Si O O O O Si O O O O O O O Si O Si O Si O Si Si O O Si O Si O O O O O Si O O Si O Si Si O O Si O O O O Si Si O O O Si O Si O O O O O O O O Si O Si Si O Hf O O Hf O Hf O O Hf O Hf O O O O O Hf Hf O O Hf O O O O Hf O O Hf O O O O O O O Hf Hf O O O O Hf O Hf O Hf Hf O O Hf Hf Hf O O Hf O O Hf O Hf O O O O Hf O Hf O O O O Yb O O O Yb O O O Yb Yb O O O Ra O Ra Ra Ra", "tags": "011100011011011010010101011011011011110001000101111110110001100010011101221111111222212112211211212112111122122121222221122211212222211122112121111111111111111111", "positions_angstrom": [[1.367, 3.552, 9.097], [3.108, 5.469, 10.736], [8.27, 4.774, 10.163], [7.01, 3.918, 10.67], [2.68, 0.043, 7.302], [1.785, 3.06, 7.6], [7.221, 2.867, 5.986], [3.631, 9.695, 13.051], [7.944, 0.858, 11.231], [1.906, 1.447, 7.534], [5.962, 1.647, 9.967], [5.216, 9.919, 12.828], [5.672, 4.278, 8.689], [9.897, 6.594, 13.615], [5.761, 9.913, 11.306], [3.459, 10.0, 8.648], [5.762, 3.23, 14.578], [0.466, 3.497, 6.675], [2.461, 7.602, 8.627], [9.12, 2.156, 14.889], [6.526, 1.433, 5.584], [9.172, 6.9, 12.227], [8.234, 2.994, 7.338], [6.754, 0.288, 10.309], [9.153, 5.465, 6.608], [6.494, 7.255, 12.965], [9.302, 0.721, 12.063], [6.089, 9.77, 6.818], [9.75, 9.703, 11.855], [4.907, 2.372, 13.516], [8.081, 5.749, 8.926], [0.263, 8.855, 10.952], [3.804, 3.104, 10.095], [5.876, 3.805, 6.198], [1.62, 8.92, 11.784], [10.154, 7.353, 11.007], [9.558, 3.824, 10.002], [2.485, 3.99, 10.275], [10.291, 7.312, 7.921], [7.688, 7.738, 7.396], [4.943, 3.433, 7.509], [9.724, 2.69, 19.041], [8.811, 6.591, 7.729], [9.366, 3.856, 6.455], [3.839, 0.305, 6.154], [3.834, 8.055, 10.718], [5.399, 0.698, 6.55], [5.413, 6.464, 11.974], [1.401, 3.717, 11.463], [6.944, 6.083, 13.993], [5.825, 8.6, 13.628], [3.854, 6.665, 11.531], [10.334, 3.189, 11.287], [5.242, 8.067, 8.608], [8.395, 5.6, 11.575], [4.605, 9.538, 18.841], [3.756, 8.474, 9.18], [8.5, 3.417, 5.066], [6.584, 8.789, 7.986], [3.342, 2.389, 13.787], [1.74, 8.653, 14.523], [1.533, 9.385, 7.005], [3.312, 3.668, 7.299], [7.314, 9.8, 9.034], [5.55, 0.795, 13.576], [0.505, 9.265, 9.398], [5.182, 1.82, 7.741], [2.462, 8.58, 13.096], [-0.062, 1.572, 11.256], [5.519, 3.208, 10.271], [1.046, 8.33, 8.184], [3.023, 7.02, 12.91], [8.185, 10.926, 23.137], [4.687, 1.861, 24.664], [1.472, 2.495, 17.632], [1.056, 1.536, 19.302], [9.648, 7.705, 19.508], [0.617, 7.503, 15.789], [8.279, 10.404, 21.032], [1.176, 10.715, 21.021], [9.851, 4.084, 20.613], [9.932, 6.794, 22.856], [1.18, 5.674, 23.141], [2.935, 1.538, 22.853], [2.933, 6.785, 22.846], [6.665, 2.529, 18.865], [9.935, 1.543, 22.845], [7.28, 6.957, 17.1], [0.998, 6.694, 19.246], [6.435, 8.261, 24.238], [1.183, 1.86, 24.666], [1.494, 7.622, 17.469], [4.922, 11.66, 18.894], [1.18, 4.302, 24.615], [8.241, 4.498, 17.127], [7.011, 7.759, 19.679], [4.68, 4.303, 24.619], [8.054, 6.285, 18.871], [2.932, 4.259, 22.659], [6.762, 10.59, 19.001], [6.264, 3.958, 20.482], [8.182, 7.113, 24.672], [8.274, 1.527, 16.16], [1.048, 5.531, 21.048], [1.518, 8.343, 20.253], [1.276, 3.026, 20.581], [9.933, 9.516, 22.658], [6.434, 9.515, 22.654], [6.145, 9.24, 20.531], [9.934, 8.264, 24.243], [4.684, 7.112, 24.66], [4.752, 10.882, 21.025], [9.935, 4.267, 22.658], [8.235, 5.376, 20.892], [2.935, 8.258, 24.234], [2.934, 9.511, 22.65], [9.935, 3.01, 24.239], [6.436, 1.542, 22.847], [6.435, 3.008, 24.243], [2.958, 4.278, 20.544], [8.12, 2.806, 20.988], [8.185, 1.86, 24.665], [1.184, 10.925, 23.136], [2.934, 3.008, 24.243], [10.124, 9.34, 20.55], [4.678, 5.251, 21.052], [8.183, 9.555, 24.611], [3.134, 9.595, 20.488], [4.683, 9.553, 24.608], [8.186, 4.302, 24.613], [4.683, 5.67, 23.14], [6.435, 6.79, 22.849], [8.184, 5.677, 23.143], [2.573, 5.417, 18.974], [4.393, 2.959, 19.946], [4.483, 8.19, 20.878], [1.186, 9.554, 24.609], [4.685, 10.924, 23.137], [5.02, 1.539, 16.956], [8.226, 1.384, 19.604], [1.186, 7.112, 24.667], [9.959, 10.673, 19.048], [6.429, 4.263, 22.662], [0.17, 5.561, 15.983], [10.292, 3.769, 17.241], [9.556, 3.587, 12.605], [8.319, 3.582, 14.739], [9.351, 8.098, 15.933], [7.325, 4.106, 12.974], [5.496, 3.062, 12.116], [9.049, 1.066, 13.629], [6.417, 5.135, 18.975], [6.752, 2.987, 16.618], [8.443, 6.012, 15.63], [7.841, 7.876, 12.311], [0.141, 2.476, 15.325], [10.048, 5.262, 18.893], [2.555, 11.36, 15.925], [2.84, 11.17, 19.014], [7.18, 9.549, 16.515], [1.522, 4.372, 13.98], [4.631, 6.922, 18.353]]}, "run_times": ["melt and quench of 2 cells with the learned potential PET-MAD, 64 runs (162 atoms): 2,057 to 6,083 s each on 4 vCPUs (AMD EPYC, Intel Xeon).", "r²SCAN relaxation in VASP, 128 runs (162 atoms): 1,213 to 7,098 s each on 16 vCPUs (AMD EPYC, Intel Xeon).", "HSE06 single point in VASP, 4 runs (162 atoms): 1,849 to 2,240 s each on 16 vCPUs (AMD EPYC, Intel Xeon)."]}